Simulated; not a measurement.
{"formula": "Zn3MnS4", "space_group": "P-43m", "property": "magnetic ground state among collinear orders", "method": {"name": "r²SCAN", "program": "dft", "known_error": "On insulators without a U in our tests, it told rightly whether a magnet has a net moment or is an antiferromagnet in 124 of 135, missed measured ordered moments by 0.4 μB on average, and gave an order to 9 of 22 that really have none. Its competing phases and elements may have used any of our builds. Put on one zero, their energies agreed within 0.13 meV per atom in nine of ten, but about one magnetic run in fifty ended in another state."}, "notes": ["The moments are spins alone, and a site's is that within a sphere whose radius is about 0.4 of its atom's shortest bond."], "caution": "Some of these results are doubtful; see the notes after them.", "structure": {"cell": {"a": 5.44}, "sites": [["Zn", "3c", 0, 0.5, 0.5], ["Mn", "1a", 0, 0, 0], ["S", "4e", 0.2546, 0.2546, 0.2546]], "relaxed_in": "r²SCAN", "starting_structure": "a calculated one from the Alexandria database"}, "values": {"magnetic_order": "antiferromagnetic", "kind_of_order_is_decided_in_this_method": true, "net_moment_μB_per_formula_unit": 0.0, "site_moments_μB": {"Mn": [4.18, -4.18]}, "list_of_orders": [{"order": "the ground state's order (spins opposed in 2/3 of the Mn–Mn pairs at 5.44 Å)", "energy_meV_per_magnetic_atom": -10.9}, {"order": "spins opposed in 1/3 of the Mn–Mn pairs at 5.44 Å", "energy_meV_per_magnetic_atom": -9.9}, {"order": "spins opposed in all of the Mn–Mn pairs at 5.44 Å", "energy_meV_per_magnetic_atom": -2.7}, {"order": "parallel spins", "energy_meV_per_magnetic_atom": 0}]}, "ground_state": {"method": "r²SCAN", "program": "dft", "energy_above_hull_meV_per_atom": 17}, "notes_on_the_results": {"notes": ["By their coarse meshes of k-points, the list's energies can be several meV off.", "Another structure of this formula, one from the Materials Project in space group P3m1, lies 6 meV per atom below the crystal.", "Spins are opposed in 2/3 of the Mn–Mn pairs at 5.44 Å and in 2/3 at 7.69 Å. The spins form alternating (110) layers, 3.8 Å apart.", "This is the lowest state found from four collinear starts. The list's distances and energies, per Mn, are from rougher runs with fewer k-points, on the structure relaxed from parallel spins. With the full k-points, and relaxed only where that promised a gain, this state lies 10.8 meV per Mn below parallel spins. Relaxing this order promised next to no gain, so its structure is the one to which the parallel start relaxed.", "Without a U, the gap in r²SCAN of a compound with moments on an open d shell can be several times too narrow."]}}